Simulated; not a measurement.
{"formula": "K2InNpCl6", "space_group": "C2/m", "property": "band gap", "method": {"name": "HSE06, without phonons or spin–orbit coupling", "program": "dft", "known_error": "We have no test on such magnets, and in our tests on four magnetic dioxides of actinides HSE06 missed the measured gap by 0.3 eV on average."}, "notes": ["The least direct gap is taken within one spin.", "Spin–orbit coupling, which is left out, splits a partly filled f shell, and may change this gap markedly.", "Coordinates of k are in the reciprocal axes of the conventional cell.", "The remaining notes are on the crystal's structure and ground state.", "A partly filled 5f shell has several states in r²SCAN, and a calculation can end in one that is up to 0.1 eV per atom above the lowest, with another gap and another ranking of the magnetic orders.", "The ground state's moments on neptunium are the spins alone, without the orbital moments that spin–orbit coupling brings. The real moments on neptunium, and their order, may be quite different, or they may vanish.", "r²SCAN puts the filled 5f levels of neptunium too high and the empty ones too low, so the real gap may be much wider than r²SCAN's, as it was by 1.5 to 2 eV in our tests of three dioxides.", "r²SCAN+rVV10 can choose the wrong magnetic order, or give one to a crystal that really has none."], "caution": "The crystal's structure or ground state is in some doubt; see the notes after the results.", "values": {"band_gap_eV": 3.67, "gap_type": "indirect", "valence_top_at": "zone-boundary point k = (0.5, 0.5, 0)", "conduction_bottom_at": "zone-boundary point k = (1, 0, 0)", "least_direct_gap_eV": 3.71, "least_direct_gap_at": "zone-boundary point k = (0.5, 0.5, 0)", "band_gap_with_spin_orbit_eV": null}, "structure": {"cell": {"a": 13.214, "b": 7.65, "c": 7.818, "beta": 123.08}, "sites": [["K", "4i", 0.2483, 0, 0.7209], ["In", "2a", 0, 0, 0], ["Np", "2d", 0, 0.5, 0.5], ["Cl", "4i", 0.2756, 0, 0.1421], ["Cl", "8j", 0.0834, 0.2543, 0.353]], "relaxed_in": "r²SCAN+rVV10", "starting_structure": "a calculated one from the Alexandria database"}, "ground_state": {"method": "r²SCAN+rVV10", "program": "dft", "energy_above_hull_meV_per_atom": 100, "band_gap_eV": 1.84, "band_gap_with_spin_orbit_eV": 1.71, "magnetic_order": "ferromagnetic", "kind_of_order_is_decided_in_this_method": false}, "notes_on_the_results": {"notes": ["Both edges belong to the majority spin.", "HSE06 with spin–orbit coupling isn't set up here for magnets. The change that the coupling makes in r²SCAN+rVV10 would leave a gap of 3.53 eV, but what it does to this partly filled shell there needn't hold in HSE06.", "The remaining notes are on the crystal's structure and ground state.", "The magnetic order is undecided, since the lowest states are too close to rank with confidence."]}, "run_times": {"this_property": ["HSE06 single point with band energies, 2 runs (10 atoms, 3×3×3 k-mesh, bands at 8 k-points, spin-polarised): 4.7 to 4.8 min each on 16 vCPUs (Intel Xeon).", "PBEsol+U single point, 3 runs (10 atoms, 2×2×2 k-mesh, spin-polarised): 9 to 81 s each on 4 vCPUs (Intel Xeon), summing to 2.0 min.", "PBEsol+U search for the lowest filling of the orbitals (10 atoms, 2×2×2 k-mesh, spin-polarised, light settings): 2.8 min on 4 vCPUs (Intel Xeon).", "Together these used 2.9 vCPU-hours."]}}